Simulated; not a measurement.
{"material": "amorphous Hf₂Sc₂O₇ on monolayer WSe₂", "family": "amorphous insulators on monolayer channels", "design": {"channel": "WSe2", "host": "Hf", "guest": "Sc", "share": 0.5, "nitrogen": 0}, "what": "one cell of amorphous Hf₂Sc₂O₇", "formula": "Hf18Sc18O63", "method": "Quenched from the melt with the learned potential PET-MAD, which also gave the vibrations, and relaxed with its cell in r²SCAN (our DFT code). The gap with vibrations is from one snapshot, so its difference from the gap at rest is noisy. A gap is at Γ. It passes over one filled level for every 20 anions, and up to as many empty ones that are spread over fewer than ten atoms. The optical permittivity is from r²SCAN in VASP.", "check_against_measurements": {"summary": "This method failed its check, against 20 barriers for holes by photoemission on MoS₂ and WS₂ of one or more layers. A change of insulator was 1.31 eV off (root mean square), where 0.5 was allowed and predicting no change gives 1.28. The values were 1.0 eV off, and the worst, one each of TiO₂ and ZnO, 2.5 eV. Three changes of channel on silica were 0.95 eV off, against 0.57. Six conduction edges by internal photoemission were from 0.4 eV too low to 1.4 eV too high. These figures are from before hydrogen was tethered to the anions in the melt. The channel's gap, which the barrier for electrons subtracts, is unchecked, as are the density, the permittivity and the bonds.", "properties": {}}, "caveats": ["By our own rule, a cell is partly crystallised if its cations' strongest Bragg peak is over half a perfect crystal's. Glassy ones have 0.15 to 0.4 of it, and some lie between.", "The hybrid's gaps of these glasses can miss those of real films by about 2 eV either way. Silica's is 9.9 eV against a measured 8.9 (Afanas'ev and Stesmans, 2000)."], "quench_ps": 13.8, "partly_crystallised": false, "density_g_cm3": 6.458, "optical_permittivity_zz": 3.931, "gap_ev": {"r2scan": 4.427, "hse06": 5.605, "dielectric_dependent_pbe0": 6.415, "dielectric_dependent_pbe0_with_vibrations": 6.426}, "cations": {"Hf": {"anions_around": 6.111, "median_bond_angstrom": 2.091}, "Sc": {"anions_around": 5.722, "median_bond_angstrom": 2.102}}, "largest_force_left_ev_angstrom": 0.027, "structure_from_learned_potential": {"lattice_angstrom": [[10.896, 0.0, 0.0], [0.0, 10.896, 0.0], [0.0, 0.0, 10.896]], "sites_fractional": [["Hf", 0.5244, 0.7507, 0.4916], ["O", 0.3157, 0.487, 0.2075], ["O", 0.0512, 0.1292, 0.2763], ["Sc", 0.4787, 0.4789, 0.3233], ["Hf", 0.0874, 0.2624, 0.6852], ["Sc", 0.9905, 0.7638, 0.3449], ["Sc", 0.3783, 0.0128, 0.5789], ["Hf", 0.9465, 0.2266, 0.0694], ["O", 0.9716, 0.6973, 0.0113], ["O", 0.125, 0.3913, 0.8192], ["O", 0.5462, 0.5397, 0.1493], ["Sc", 0.9315, 0.4853, 0.2538], ["O", 0.8516, 0.647, 0.3361], ["O", 0.2419, 0.5502, 0.6938], ["O", 0.3057, 0.7821, 0.943], ["Sc", 0.6714, 0.1046, 0.1002], ["Sc", 0.3962, 0.6092, 0.0553], ["O", 0.7849, 0.5333, 0.132], ["Hf", 0.3138, 0.4183, 0.8062], ["Sc", 0.1597, 0.0315, 0.1505], ["O", 0.6602, 0.0876, 0.2757], ["O", 0.574, 0.2463, 0.0268], ["O", 0.6859, 0.4646, 0.9088], ["O", 0.8297, 0.0542, 0.0108], ["Sc", 0.6528, 0.1062, 0.6099], ["Hf", 0.6569, 0.3938, 0.0965], ["O", 0.5234, 0.0184, 0.0547], ["O", 0.9573, 0.9015, 0.5762], ["Sc", 0.1615, 0.997, 0.8691], ["Hf", 0.7799, 0.5651, 0.4961], ["Hf", 0.0505, 0.5573, 0.7279], ["O", 0.0835, 0.1281, 0.01], ["O", 0.0769, 0.1887, 0.5116], ["O", 0.5993, 0.8105, 0.3164], ["Hf", 0.9769, 0.0406, 0.4385], ["Hf", 0.4321, 0.2881, 0.5695], ["O", 0.8826, 0.2656, 0.9072], ["Hf", 0.8215, 0.806, 0.69], ["O", 0.5838, 0.3437, 0.2639], ["O", 0.7397, 0.9756, 0.7159], ["Hf", 0.2174, 0.5445, 0.3602], ["O", 0.4235, 0.5708, 0.8722], ["O", 0.2479, 0.9449, 0.7053], ["O", 0.332, 0.327, 0.9696], ["O", 0.9166, 0.8976, 0.8397], ["Sc", 0.4001, 0.1779, 0.0545], ["Sc", 0.2048, 0.3947, 0.0881], ["O", 0.3791, 0.6497, 0.3868], ["O", 0.3298, 0.1524, 0.4669], ["O", 0.4776, 0.6994, 0.6665], ["O", 0.2643, 0.2207, 0.1896], ["O", 0.3246, 0.9647, 0.2245], ["Sc", 0.8105, 0.6202, 0.9583], ["O", 0.4801, 0.1341, 0.6694], ["O", 0.1437, 0.7029, 0.447], ["Sc", 0.3163, 0.7051, 0.772], ["Hf", 0.6604, 0.6921, 0.1928], ["O", 0.3, 0.0361, 0.9868], ["O", 0.032, 0.1076, 0.7646], ["O", 0.1013, 0.8977, 0.0113], ["O", 0.6002, 0.2608, 0.5012], ["O", 0.7877, 0.2685, 0.1633], ["O", 0.1203, 0.7327, 0.7476], ["O", 0.8252, 0.4129, 0.3928], ["O", 0.8014, 0.104, 0.4722], ["O", 0.0221, 0.3806, 0.1197], ["Sc", 0.7029, 0.9524, 0.3815], ["O", 0.358, 0.8486, 0.4974], ["Hf", 0.1969, 0.2384, 0.3674], ["Hf", 0.8557, 0.0806, 0.8213], ["O", 0.3389, 0.3938, 0.4306], ["Hf", 0.1408, 0.7175, 0.0703], ["O", 0.762, 0.2119, 0.7221], ["Hf", 0.8079, 0.3863, 0.7751], ["O", 0.883, 0.9167, 0.33], ["O", 0.6078, 0.5818, 0.4141], ["O", 0.7122, 0.7504, 0.5473], ["Sc", 0.7173, 0.2542, 0.3611], ["O", 0.9192, 0.5234, 0.8498], ["O", 0.0834, 0.6072, 0.234], ["Sc", 0.58, 0.5702, 0.7624], ["O", 0.1038, 0.4002, 0.3638], ["O", 0.7658, 0.7816, 0.0806], ["O", 0.1037, 0.8442, 0.2235], ["O", 0.2708, 0.2764, 0.6803], ["O", 0.727, 0.6998, 0.81], ["O", 0.1436, 0.9439, 0.4336], ["O", 0.2143, 0.5589, 0.9991], ["Hf", 0.4013, 0.8863, 0.0694], ["O", 0.527, 0.7507, 0.0712], ["O", 0.9594, 0.3931, 0.6519], ["Hf", 0.2677, 0.8267, 0.3381], ["O", 0.4705, 0.4132, 0.6998], ["O", 0.71, 0.4857, 0.652], ["Sc", 0.1304, 0.8416, 0.5964], ["O", 0.568, 0.9532, 0.5179], ["O", 0.9209, 0.6429, 0.6118], ["Sc", 0.912, 0.8752, 0.0185], ["O", 0.3076, 0.7359, 0.172]]}, "structure_after_r2scan": {"lattice_angstrom": [[11.051, 0.034, 0.408], [0.034, 11.083, 0.206], [0.408, 0.206, 10.58]], "sites_fractional": [["Hf", 0.5218, 0.7294, 0.4839], ["O", 0.2843, 0.433, 0.274], ["O", 0.0115, 0.1155, 0.223], ["Sc", 0.4751, 0.4748, 0.3338], ["Hf", 0.1059, 0.2826, 0.6391], ["Sc", 0.9603, 0.7345, 0.3789], ["Sc", 0.412, 0.9866, 0.5959], ["Hf", 0.9492, 0.226, 0.0684], ["O", 0.9797, 0.6942, 0.051], ["O", 0.1173, 0.4062, 0.7831], ["O", 0.5314, 0.5416, 0.1471], ["Sc", 0.9172, 0.5125, 0.2114], ["O", 0.8232, 0.6529, 0.3017], ["O", 0.2106, 0.6123, 0.7403], ["O", 0.3061, 0.7803, 0.9758], ["Sc", 0.665, 0.1193, 0.0852], ["Sc", 0.3944, 0.627, 0.057], ["O", 0.7737, 0.5416, 0.0968], ["Hf", 0.2954, 0.4418, 0.7948], ["Sc", 0.1695, 0.0564, 0.1302], ["O", 0.6455, 0.0938, 0.2673], ["O", 0.5573, 0.2599, 0.0293], ["O", 0.6674, 0.4482, 0.895], ["O", 0.8339, 0.0595, 0.0183], ["Sc", 0.6754, 0.0882, 0.6209], ["Hf", 0.6471, 0.4015, 0.0869], ["O", 0.528, 0.0321, 0.0204], ["O", 0.9322, 0.8664, 0.518], ["Sc", 0.1468, 0.0021, 0.8654], ["Hf", 0.7678, 0.5417, 0.4745], ["Hf", 0.0362, 0.5511, 0.685], ["O", 0.0938, 0.1432, 0.9825], ["O", 0.1398, 0.2369, 0.4544], ["O", 0.6001, 0.8105, 0.3129], ["Hf", 0.9687, 0.0086, 0.3798], ["Hf", 0.4571, 0.2672, 0.6079], ["O", 0.8977, 0.2615, 0.8945], ["Hf", 0.8088, 0.7888, 0.6664], ["O", 0.5857, 0.3454, 0.2706], ["O", 0.7839, 0.9617, 0.7185], ["Hf", 0.2133, 0.5676, 0.3957], ["O", 0.4156, 0.5794, 0.8767], ["O", 0.2447, 0.8981, 0.7205], ["O", 0.3141, 0.3468, 0.9567], ["O", 0.976, 0.9316, 0.8688], ["Sc", 0.3992, 0.1896, 0.9992], ["Sc", 0.2055, 0.3935, 0.1107], ["O", 0.3826, 0.6118, 0.4363], ["O", 0.3765, 0.1245, 0.4834], ["O", 0.4813, 0.7122, 0.6736], ["O", 0.282, 0.2091, 0.1715], ["O", 0.3158, 0.9647, 0.2156], ["Sc", 0.8418, 0.6455, 0.9373], ["O", 0.4963, 0.1075, 0.7022], ["O", 0.1474, 0.7268, 0.4855], ["Sc", 0.3276, 0.7299, 0.785], ["Hf", 0.6603, 0.691, 0.1851], ["O", 0.303, 0.0367, 0.9668], ["O", 0.0472, 0.1181, 0.7208], ["O", 0.1101, 0.9049, 0.0449], ["O", 0.6249, 0.2421, 0.5181], ["O", 0.7761, 0.2736, 0.1376], ["O", 0.9764, 0.7331, 0.7262], ["O", 0.8263, 0.4105, 0.3547], ["O", 0.8128, 0.0874, 0.4476], ["O", 0.0238, 0.3773, 0.1244], ["Sc", 0.6932, 0.9531, 0.3657], ["O", 0.382, 0.853, 0.4745], ["Hf", 0.2957, 0.2395, 0.3656], ["Hf", 0.8828, 0.0836, 0.8191], ["O", 0.394, 0.354, 0.4562], ["Hf", 0.1412, 0.7281, 0.1123], ["O", 0.7531, 0.1958, 0.7412], ["Hf", 0.8039, 0.3715, 0.7706], ["O", 0.8608, 0.9073, 0.2776], ["O", 0.6084, 0.5793, 0.387], ["O", 0.7041, 0.7201, 0.539], ["Sc", 0.7178, 0.2496, 0.3488], ["O", 0.9059, 0.5153, 0.8278], ["O", 0.0664, 0.6016, 0.2784], ["Sc", 0.5815, 0.5628, 0.7674], ["O", 0.1489, 0.4694, 0.5404], ["O", 0.7644, 0.787, 0.0586], ["O", 0.0812, 0.8493, 0.2726], ["O", 0.2821, 0.2745, 0.6955], ["O", 0.7196, 0.6932, 0.8072], ["O", 0.1378, 0.9744, 0.4616], ["O", 0.2182, 0.5655, 0.0527], ["Hf", 0.4096, 0.9068, 0.0621], ["O", 0.5172, 0.7629, 0.0835], ["O", 0.9445, 0.3735, 0.6367], ["Hf", 0.2474, 0.8552, 0.3609], ["O", 0.465, 0.4218, 0.7028], ["O", 0.7045, 0.4738, 0.6435], ["Sc", 0.0927, 0.8511, 0.6175], ["O", 0.5904, 0.9447, 0.535], ["O", 0.9216, 0.6116, 0.5332], ["Sc", 0.913, 0.8897, 0.064], ["O", 0.2831, 0.7133, 0.2362]]}, "run_times": ["r²SCAN and HSE06 on the channel in our DFT code, 2 runs (3 to 12 atoms): 24 to 45 s each on 16 vCPUs (AMD EPYC, Intel Xeon).", "melt, quench and vibrations of the glass with PET-MAD, 6 runs (99 atoms): 1,914 to 2,050 s each on 4 vCPUs (AMD EPYC).", "r²SCAN relaxation of the glass in our DFT code, 6 runs (99 atoms): 105 to 473 s each on 16 vCPUs (AMD EPYC, Intel Xeon).", "levels of the glass in our DFT code, once with HSE06 and twice with dielectric-dependent PBE0, 6 runs (99 atoms): 345 to 867 s each on 16 vCPUs (AMD EPYC, Intel Xeon).", "melt and quench of the film with PET-MAD, 16 runs (133 atoms): 2,034 to 2,488 s each on 4 vCPUs (AMD EPYC).", "relaxation of the sheet on the film with PET-MAD and D3, 16 runs (169 atoms): 428 to 717 s each on 4 vCPUs (AMD EPYC).", "r²SCAN+rVV10 relaxation of the stack in our DFT code, 16 runs (169 atoms): 106 to 193 s each on 16 vCPUs (AMD EPYC)."]}